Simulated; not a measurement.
{"formula": "CuNb3O8", "space_group": "P2_1/c", "property": "the gap and the moments in a hybrid functional", "method": {"name": "a hybrid functional, starting from the crystal as relaxed in r²SCAN", "program": "dft", "settings": {"hybrid": "r2SCANh"}, "run_in": "r²SCANh", "as_run": ["The DFT code calculated the crystal as relaxed in r²SCAN, with no atom moved, in r²SCANh, which has 10% exact exchange at every range, with the rest of exchange and correlation from r²SCAN."], "in_general": "Bands and any moments are made self-consistent in the hybrid from the ground state's magnetic order, with atoms held and without spin–orbit coupling. The less a crystal screens, the more exact exchange it needs. In our tests against 125 nonmagnetic solids' measured gaps, HSE06 was mostly nearer where PBE0 gave under 5 eV, which averaged 0.5 too wide. PBE0 was nearer above. Beyond 6.5 eV both fell short. The DFT code gives the levels and the moments, and our own scripts find the band edges among them."}, "notes": ["The DFT code calculated the crystal as relaxed in r²SCAN, with no atom moved, in r²SCANh, which has 10% exact exchange at every range, with the rest of exchange and correlation from r²SCAN."], "values": {"band_gap_by_r²SCANh_in_eV": 1.47}, "structure": {"cell": {"a": 7.523, "b": 5.047, "c": 15.314, "beta": 107.35}, "sites": [["Cu", "4e", 0.2409, 0.244, 0.0801], ["Nb", "4e", 0.0164, 0.7448, 0.1645], ["Nb", "4e", 0.2478, 0.7494, 0.4242], ["Nb", "4e", 0.4911, 0.2378, 0.3324], ["O", "4e", 0.0032, 0.0692, 0.0987], ["O", "4e", 0.0849, 0.581, 0.7844], ["O", "4e", 0.1475, 0.0734, 0.4527], ["O", "4e", 0.2349, 0.6025, 0.1549], ["O", "4e", 0.2782, 0.0781, 0.8452], ["O", "4e", 0.3507, 0.6028, 0.5387], ["O", "4e", 0.416, 0.0724, 0.2182], ["O", "4e", 0.4585, 0.5737, 0.8995]], "relaxed_in": "r²SCAN", "starting_structure": "a calculated one from the Materials Project"}, "notes_on_the_results": {"notes": ["Band gap (r²SCANh): 1.47 eV, indirect, from the zone-boundary point k = (0.5, 0.5, −0.5) to a point near k = (0, 0.25, 0). The least direct gap is 1.55 eV, at a point near k = (0, 0.36, 0). r²SCAN's own gap is 0.85 eV, and its least direct gap is 0.93 eV. Here k is in the reciprocal axes of the conventional cell."]}, "run_times": {"this_calculation": ["r²SCANh single point (48 atoms, 32 k-points): 63 s on 32 vCPUs (Intel Xeon).", "r²SCANh single point with band energies (48 atoms, 32 k-points, bands at 6 k-points): 5.3 min on 32 vCPUs (Intel Xeon).", "Together these used 3.4 vCPU-hours."]}}